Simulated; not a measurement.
{"formula": "Ti2RhIr", "space_group": "P4/mmm", "property": "relaxed structure and formation energy", "method": {"name": "r²SCAN", "program": "dft", "known_error": "On alloys and other crystals with few anions or none in our tests, it missed measured formation enthalpies by 0.05 eV per atom and volumes by 1.5% on average. Its competing phases and elements may have used any of our builds. Put on one zero, their energies agreed within 0.13 meV per atom in nine of ten, but about one magnetic run in fifty ended in another state."}, "notes": ["A learned potential took the relaxation's first steps, and DFT finished it. No distortion of lower symmetry was looked for, except any that an order of spins or orbitals brings, so the crystal may be unstable against one.", "The values with spin–orbit coupling rest on a further run, with no atom moved. All the others leave it out.", "The hull is built from a list of measured and predicted phases of these elements, in the same method. Most of those were relaxed by a learned potential and then loosely by DFT, which in a few left the potential's cell as it was.", "In our tests the cohesive energies of 22 transition metals missed by 0.4 eV per atom on average, and a compound carries its elements' errors in proportion.", "The states at the Fermi level are averaged over about 0.1 eV.", "The formation energy is relative to ω-Ti (lower in r²SCAN than its usual form), fcc Rh and fcc Ir."], "values": {"formation_energy_eV_per_atom": -0.87, "energy_above_hull_meV_per_atom": 26, "cohesive_energy_eV_per_atom": 6.35, "band_gap_eV": 0.0, "states_at_fermi_level_per_eV_per_atom": 0.97, "unenhanced_sommerfeld_coefficient_mJ_per_K2_per_mol_of_atoms": 2.28, "density_g_per_cm3": 10.97, "volume_Å3_per_atom": 14.79, "magnetic_order": "none", "formation_energy_with_spin_orbit_eV_per_atom": -0.866, "band_gap_with_spin_orbit_eV": 0.0, "states_at_fermi_level_with_spin_orbit_per_eV_per_atom": 0.96, "dimensions_of_bonding": 3, "is_polar": false, "nearest_neighbours_Å": {"Ti–Ir": 2.69, "Ti–Rh": 2.69}, "neighbours": {"Ti": "4 Rh at 2.69 Å, 4 Ir at 2.69 Å and 6 Ti (4 at 2.94 and 2 at 3.43 Å)", "Rh": "8 Ti at 2.69 Å and 4 Ir at 2.94 Å [cuboctahedron]", "Ir": "8 Ti at 2.69 Å and 4 Rh at 2.94 Å [cuboctahedron]"}, "shortest_distances_of_other_pairs_Å": {"Rh–Rh": 3.43, "Ir–Ir": 3.43}, "lowest_mixture_of_other_formulas": [{"formula": "TiIr", "space_group": "Cmmm", "share_of_atoms": 0.5, "formation_energy_eV_per_atom": -0.957, "structure_is_from": "OQMD"}, {"formula": "TiRh", "space_group": "Cmcm", "share_of_atoms": 0.5, "formation_energy_eV_per_atom": -0.814, "structure_is_by_analogy": true}], "energy_above_that_mixture_meV_per_atom": 16}, "structure": {"cell": {"a": 4.153, "c": 3.431}, "sites": [["Ti", "2e", 0, 0.5, 0.5], ["Rh", "1a", 0, 0, 0], ["Ir", "1c", 0.5, 0.5, 0]], "relaxed_in": "r²SCAN", "before_relaxation": {"source": "a calculated one from the Alexandria database", "space_group": "P4/mmm", "cell": {"a": 4.172, "c": 3.455}, "sites": [["Ti", "2e", 0, 0.5, 0.5], ["Rh", "1a", 0, 0, 0], ["Ir", "1c", 0.5, 0.5, 0]]}}, "notes_on_the_results": {"notes": ["The crystal lies 26 meV per atom above another structure of this formula, one built by analogy with a form of Hf₂RhIr, in space group Cmcm. That structure has a formation energy of −0.895 eV per atom and 15.3 Å³ per atom, and is listed with 8 atoms in its primitive cell. On its own mesh of k-points, that structure's gap is zero in r²SCAN.", "No lower state came from starting with parallel or opposed spins."]}, "run_times": {"relaxation_and_ground_state": ["The learned potential PET-MAD, first guess at the structure, which DFT may not use (4 atoms): 9 s on 4 vCPUs (AMD EPYC).", "r²SCAN single point, 18 runs: from 4 s (4 atoms, 588 k-points, light settings) to 18 s (8 atoms, 294 k-points, spin-polarised, light settings) on 4 vCPUs (AMD EPYC), summing to 2.9 min.", "r²SCAN relaxation (4 atoms, 686 k-points, 5 steps): 10 s on 4 vCPUs (AMD EPYC).", "r²SCAN relaxation (4 atoms, 3,564 k-points, 4 steps): 10 s on 16 vCPUs (AMD EPYC).", "r²SCAN single point with band energies (4 atoms, 768 k-points, bands at 328 k-points): 9 s on 4 vCPUs (AMD EPYC).", "r²SCAN single point with density of states (4 atoms, 2,662 k-points): 15 s on 4 vCPUs (AMD EPYC).", "r²SCAN+SOC single point with density of states (4 atoms, 2,662 k-points): 17 s on 16 vCPUs (AMD EPYC).", "Together these used 22 vCPU-minutes."]}}